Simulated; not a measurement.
{"formula": "Cu2SiSeS2", "space_group": "Imm2", "property": "point defect", "of": {"defect": "N on Se's site"}, "method": {"name": "r²SCAN supercell at one k-point, searched from several starting structures in PBEsol, corrected for its size, and set against HSE06's band edges", "program": "VASP 6.6.1, with our DFT code for the band edges and the permittivity, and pydefect 0.10.1 for the correction", "known_error": "Twenty-four acceptors' levels were 0.26 eV from measured ones on average, and mostly too deep; formation energies were 0.5 eV off for Schottky and Frenkel pairs, nearly all in halides, and a like calculation of neutral oxygen vacancies was 0.8 eV off."}, "notes": ["Charges from +1 to −1 were calculated, in a supercell of 54 atoms whose images lie 11.1 Å apart. There, at one mean-value k-point, away from Γ, VASP relaxed six defect structures with PBEsol, and then, with r²SCAN, the best at each charge that the defect held. A relaxation stops, often at its first step in the second functional, once it is predicted to gain under 4 meV more in the first or 8 meV in the second, and that gain is counted. One that runs out of steps may have up to 50 meV left. The size correction (after Kumagai and Oba) uses a static permittivity of 9.8 to 12.5 by axis.", "N₂ is taken as no richer than at 1000 K and 1 bar, and all else is at 0 K.", "Only the nearest neighbours are listed, so longer bonds may be left out.", "The remaining notes are on the crystal's structure and ground state.", "r²SCAN puts Cu's and Ag's filled d levels too high, so such a compound's gap is typically 0.6 to 1.1 eV too narrow, and can close."], "caution": "Some of these results are doubtful; see the notes after them.", "values": {"host_band_gap_eV": 1.26, "stable_charges": [0, -1], "transition_levels": [{"charges": "0/-1", "above_valence_band_eV": 0.06, "below_conduction_band_eV": 1.21, "kind": "shallow acceptor"}], "formation_energy_with_fermi_level_at_valence_band_top_eV": {"0": 2.69, "-1": 2.74}, "formation_energy_with_fermi_level_in_mid_gap_eV": 2.11, "growth_for_these_energies": {"favours_the_defect": "most", "chemical_potentials_from_elements_at_0_K_eV": {"N": -2.0, "Se": -0.62}, "in_equilibrium_with": ["solid Cu₄Si from our own calculations", "solid Cu₅Si₂S₇ (structure by analogy)", "solid Cu₃SiSe₄ from OQMD", "solid Si₃N₄ from the Materials Project"]}}, "structure": {"cell": {"a": 3.745, "b": 11.056, "c": 5.371}, "sites": [["Cu", "4d", 0, 0.3252, 0], ["Si", "2a", 0, 0, 0.0602], ["Se", "2b", 0, 0.5, 0.2856], ["S", "4d", 0, 0.1631, 0.2632]], "relaxed_in": "r²SCAN", "starting_structure": "a calculated one, made by putting other elements into a structure from the Materials Project or the Crystallography Open Database and relaxing it with the learned potential PET-OMat"}, "ground_state": {"method": "r²SCAN", "program": "our DFT code", "energy_above_hull_meV_per_atom": 5, "magnetic_order": "none"}, "notes_on_the_results": {"notes": ["Aligned by the mean electrostatic potential, HSE06's valence-band top lies 0.69 eV below r²SCAN's, and its conduction-band bottom 0.07 eV above r²SCAN's, whose gap is 0.50 eV with the supercell's settings. Unless it is said below, a deep level stays put while those edges move, so its depth changes by that edge's shift.", "The level (0/−1) is shallow: no deeper state of its hole was found by a search that began in PBEsol, and a hydrogen-like model with a calculated band mass of 0.49 free-electron masses binds it by roughly 0.058 eV.", "At a charge of −1, it has 2 Si at 1.77 Å and 2 Cu at 2.08 to 2.16 Å, where Se had 2 Si at 2.38 Å and 2 Cu at 2.47 Å, and lies 0.4 Å off the site.", "These energies put the crystal 5 meV per atom above its competing phases of other formulas, which is within the functional's error, so it is taken as level with them, which narrows the chemical potentials' range or fixes them.", "Another form of this crystal is 5 meV per atom lower, so this one may be unstable to a distortion that this supercell can't hold."]}, "run_times": {"this_property": ["Our DFT code, r²SCAN single point (6 atoms, 72 k-points): 6 s on 4 vCPUs (Intel Xeon 6975P-C).", "Our DFT code, HSE06 single point with band energies (6 atoms, 135 k-points, bands at 1 k-point): 36 s on 16 vCPUs (AMD EPYC).", "Our DFT code, r²SCAN single point with band energies (6 atoms, 243 k-points, bands at 4 k-points): 10 s on 4 vCPUs (AMD EPYC).", "Our DFT code, r²SCAN DFPT Γ-point phonons, permittivity and Born charges with their ground state (6 atoms, 320 k-points, further k-points of its own for the field's response): 2.4 min on 4 vCPUs (Intel Xeon 6975P-C).", "pydefect, finite-size charge corrections, 5 runs: 2 to 3 s each on 4 vCPUs, summing to 13 s.", "Its runs, timed or not, include those on the perfect crystal, and any on an element, but not those behind its hull of competing phases."]}}